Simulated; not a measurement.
{"formula": "Li2In2GeSe6", "space_group": "Cc", "property": "an insulator's quasiparticle gap, as photoemission measures it", "method": {"name": "G₀W₀, starting from the crystal as relaxed in r²SCAN+rVV10", "program": "dft", "settings": {"start": "HSE06"}, "as_run": ["G₀W₀ from HSE06, by the DFT code, on the structure that r²SCAN+rVV10 relaxed in the DFT code, with the screening's full dependence on frequency and without spin–orbit coupling or phonons."], "by_quantity": ["band gap, least direct gap: G₀W₀ from HSE06"], "in_general": "One step of many-body perturbation theory corrects a starting functional's band edges for screened exchange and correlation. Excitons, phonons and spin–orbit coupling, which usually lower absorption edges, are left out. Started from r²SCAN it averaged 0.1 eV above 24 simple solids' measured gaps, and started from HSE06 0.3, scattering by 0.2. From r²SCAN, shallow filled d levels left gaps too narrow, by 1.4 eV in CuCl and 0.5 in ZnO, probably partly because our basis is incomplete. The DFT code calculates the quasiparticle levels. Our own scripts extrapolate them in plane waves and k-points, interpolate the corrections onto the crystal's denser bands, and for heavy atoms may estimate spin–orbit coupling from its effect in r²SCAN."}, "notes": ["G₀W₀ from HSE06, by the DFT code, on the structure that r²SCAN+rVV10 relaxed in the DFT code, with the screening's full dependence on frequency and without spin–orbit coupling or phonons."], "structure": {"cell": {"a": 12.762, "b": 7.449, "c": 12.694, "beta": 110.04}, "sites": [["Li", "4a", 0, 0.1005, 0], ["Li", "4a", 0.211, 0.2947, 0.6676], ["In", "4a", 0.0234, 0.4068, 0.3142], ["In", "4a", 0.3458, 0.0702, 0.0102], ["Ge", "4a", 0.275, 0.2336, 0.2517], ["Se", "4a", 0.0182, 0.2549, 0.4971], ["Se", "4a", 0.1965, 0.2623, 0.0577], ["Se", "4a", 0.2031, 0.9775, 0.3061], ["Se", "4a", 0.2299, 0.4859, 0.3371], ["Se", "4a", 0.3972, 0.2301, 0.6235], ["Se", "4a", 0.4684, 0.2491, 0.3031]], "relaxed_in": "r²SCAN+rVV10", "starting_structure": "a measured one from the Crystallography Open Database"}, "values": {"band_gap_by_G₀W₀_from_HSE06_in_eV": 2.9, "least_direct_gap_by_G₀W₀_from_HSE06_in_eV": 2.9, "excess_of_the_least_direct_gap_over_the_band_gap_by_G₀W₀_from_HSE06_in_eV": 0}, "notes_on_the_results": {"notes": ["Band gap by G₀W₀: 2.90 eV, direct, at Γ.", "In HSE06, G₀W₀'s two edge states lie 2.16 eV apart. With bare exact exchange in place of HSE06's exchange and correlation they would lie 7.7 eV apart, so screening takes back 4.8 eV. The quasiparticles' weights Z are 0.78 at the top and 0.81 at the bottom.", "Convergence: 9 k-points, with the screening and the empty bands cut off at 100 eV, give an unconverged 2.76 eV. Extrapolating the mesh, from 4 and 9 points, changes that by +0.05 eV. Extrapolating the basis, by runs with harder PAW files and cutoffs of up to 260 eV on a coarser mesh, from r²SCAN, and by a remainder that is fitted to higher cutoffs in small cells, changes it by +0.09 eV. The numerical error is about ±0.07 eV, mostly from the basis.", "Spin–orbit coupling narrows r²SCAN's gap by 0.06 eV."], "on_the_method": {"caveats": ["The numerical error is about ±0.07 eV, mostly from the basis."], "uncertainty_of_the_calculation": {"band gap": "0.07 eV"}}}, "run_times": {"this_calculation": ["G₀W₀@HSE06 quasiparticle energies with their ground state (22 atoms, 4 k-points, 1,429 bands, 100 eV screening cutoff): 54 s on 16 vCPUs (Intel Xeon).", "G₀W₀@HSE06 quasiparticle energies with their ground state (22 atoms, 9 k-points, 1,429 bands, 100 eV screening cutoff): 98 s on 60 vCPUs (AMD EPYC).", "G₀W₀@r²SCAN quasiparticle energies with their ground state, 2 runs (22 atoms, 1 k-point): 20 s (1,429 bands, 100 eV screening cutoff) and 56 s (1,543 bands, 105 eV screening cutoff) on 4 vCPUs (AMD EPYC).", "G₀W₀@r²SCAN quasiparticle energies with their ground state (22 atoms, 1 k-point, 2,886 bands, 165 eV screening cutoff): 31 s on 16 vCPUs (AMD EPYC).", "G₀W₀@r²SCAN quasiparticle energies with their ground state (22 atoms, 1 k-point, 5,554 bands, 260 eV screening cutoff): 2.4 min on 60 vCPUs (AMD EPYC).", "r²SCAN+rVV10 single point with band energies (22 atoms, 18 k-points, bands at 3 k-points): 24 s on 4 vCPUs (AMD EPYC).", "r²SCAN single point (22 atoms, 18 k-points): 15 s on 4 vCPUs (AMD EPYC).", "r²SCAN single point (22 atoms, 75 k-points): 26 s on 16 vCPUs (Intel Xeon).", "r²SCAN single point with band energies, 2 runs (22 atoms, 18 k-points): 19 s (bands at 15 k-points) and 37 s (bands at 54 k-points) on 16 vCPUs (Intel Xeon).", "r²SCAN single point with band energies, 2 runs (22 atoms, 18 k-points): 15 s (bands at 1 k-point) and 19 s (bands at 5 k-points) on 4 vCPUs (AMD EPYC).", "r²SCAN+SOC single point with band energies (22 atoms, 18 k-points, with a search for the band edges over many further k-points): 52 s on 16 vCPUs (Intel Xeon).", "Together these used 5.2 vCPU-hours."]}}